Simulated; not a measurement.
{"formula": "TiTa3Nb2", "space_group": "Cmmm", "property": "electric field gradients and quadrupole couplings", "method": {"name": "r²SCAN", "program": "dft", "known_error": "In our tests on 74 crystals, none a known magnet or with a U, 83 quadrupole couplings lay typically 10% from the measured ones, but small ones can be far off, and in four salts with nearly degenerate d orbitals Fe's Mössbauer splittings were mostly 1.6 to 3 times too large."}, "notes": ["The gradients are for atoms at rest. Vzz is the tensor's principal value of largest size. A coupling is the size of eQVzz/h, for the isotope's tabulated quadrupole moment Q (Stone, IAEA, INDC(NDS)-0833, 2021). A site's number counts its element's sites in the structure's order.", "Spin–orbit coupling is left out, which can move the gradients at and beside Ta. In our tests it moved some heavy elements' by next to nothing, and Bi's in Bi₂Se₃ by over half.", "The gradients are those of the magnetic state, whose order, uneven filling of the orbitals or slight distortion can give a site a gradient or an asymmetry that the structure's symmetry forbids. Where it makes a site's atoms differ, the largest is given. An NQR line leaves out the hyperfine field of that order, which would split it.", "The remaining notes are on the crystal's structure and ground state.", "r²SCAN can give a metal moments that are too large, or that the real one lacks, and can choose the wrong order."], "caution": "Some of these results are doubtful; see the notes after them.", "structure": {"cell": {"a": 4.635, "b": 13.994, "c": 3.312}, "sites": [["Ti", "2a", 0, 0, 0], ["Ta", "2c", 0.5, 0, 0.5], ["Ta", "4i", 0, 0.3336, 0], ["Nb", "4j", 0, 0.1662, 0.5]], "relaxed_in": "r²SCAN", "starting_structure": "a calculated one from the Alexandria database"}, "values": {"sites": {"Ti": {"Vzz_1e21_V_per_m2": -0.93, "asymmetry": 0.12, "isotope": "49Ti", "quadrupole_coupling_size_MHz": 5.58, "highest_NQR_line_MHz": 1.19}, "Ta1": {"Vzz_1e21_V_per_m2": 11.7, "asymmetry": 0.44, "isotope": "181Ta", "quadrupole_coupling_size_MHz": 895, "highest_NQR_line_MHz": 188}, "Ta2": {"Vzz_1e21_V_per_m2": 3.26, "asymmetry": 0.77, "isotope": "181Ta", "quadrupole_coupling_size_MHz": 250, "highest_NQR_line_MHz": 50.2}, "Nb": {"Vzz_1e21_V_per_m2": -1.93, "asymmetry": 0.38, "Vzz_axis": "along a", "isotope": "93Nb", "quadrupole_coupling_size_MHz": 14.9, "highest_NQR_line_MHz": 2.46}}}, "ground_state": {"method": "r²SCAN", "program": "dft", "energy_above_hull_meV_per_atom": 41, "magnetic_order": "antiferromagnetic"}, "notes_on_the_results": {"notes": ["At Nb, a coarser mesh of k-points changes the gradient by 10%.", "By Löwdin's projections, Nb's d orbitals hold 4.45 electrons, and dxy + dx²−y² − (dxz + dyz)/2 − dz² is −0.03, with z along the axis of Vzz. These counts move charge from anions to cations, so they compare only between sites with like neighbours, and to about 0.03 electron. A positive imbalance makes Vzz more positive, but uneven p orbitals, which aren't counted, often outweigh it.", "At Ti, Ta1 and Ta2, a coarser mesh of k-points may change the gradient by up to a quarter, or by 0.04 × 10²¹ V/m² where it is small."]}, "run_times": {"this_property": ["r²SCAN single point with electric field gradients, 2 runs (12 atoms, spin-polarised): 34 s (432 k-points) and 59 s (900 k-points) on 16 vCPUs (AMD EPYC).", "r²SCAN single point (12 atoms, 432 k-points, spin-polarised): 35 s on 16 vCPUs (AMD EPYC).", "Together these used 34 vCPU-minutes."]}}